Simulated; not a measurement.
{"formula": "Hf4NiRu3", "space_group": "Pmmm", "property": "plasma frequency and Fermi velocity", "method": {"name": "r²SCAN", "program": "The DFT code and BoltzTraP2 26.3.1", "known_error": "In our tests on 28 metals, its plasma frequencies missed the measured ones by 13% in the median and were mostly too high, most of all in the magnets Fe and FeSn, at 1.7 and 2.6 times the measured."}, "notes": ["BoltzTraP2 interpolated the bands from 903 irreducible k-points. The sums over the Fermi surface are at 300 K, without spin–orbit coupling. The plasma frequency is Drude's, unscreened. All electrons are taken to have one mean free path λ, which isn't calculated. Correlations that make electrons heavier are left out.", "These are the figures of the magnetic order that is given, and can change much with that order.", "The remaining notes are on the crystal's structure and ground state.", "r²SCAN can give a metal moments that are too large, or that the real one lacks, and can choose the wrong order."], "values": {"plasma_frequency_eV": 3.3, "rms_fermi_velocity_1e5_m_per_s": 4.73, "resistivity_times_mean_free_path_1e-16_ohm_m2": 23.5, "lowest_plasma_frequency_eV": 2.56, "highest_plasma_frequency_eV": 3.78, "resistivity_times_mean_free_path_along_best_axis_1e-16_ohm_m2": 18.6, "resistivity_times_mean_free_path_along_worst_axis_1e-16_ohm_m2": 37.3}, "structure": {"cell": {"a": 3.223, "b": 4.549, "c": 9.103}, "sites": [["Hf", "1a", 0, 0, 0], ["Hf", "1c", 0, 0, 0.5], ["Hf", "2r", 0, 0.5, 0.2472], ["Ni", "1f", 0.5, 0.5, 0], ["Ru", "1h", 0.5, 0.5, 0.5], ["Ru", "2s", 0.5, 0, 0.2487]], "relaxed_in": "r²SCAN", "starting_structure": "a calculated one from the Alexandria database"}, "ground_state": {"method": "r²SCAN", "program": "dft", "energy_above_hull_meV_per_atom": 55, "magnetic_order": "antiferromagnetic"}, "notes_on_the_results": {"notes": ["The plasma frequency is 3.78 eV along a, 3.43 along b and 2.56 along c, with a root mean square of 3.30. On their own k-mesh, these sums have 0.31 states per eV and atom at the Fermi level.", "The resistivity times λ is 18.6 × 10⁻¹⁶ Ω m² along a, 21.1 along b and 37.3 along c, with a harmonic mean of 23.5."]}, "run_times": {"this_property": ["r²SCAN single point with band energies, 9 runs (16 atoms, 320 k-points, spin-polarised): from 87 s (bands at 320 k-points) to 6.1 min (bands at 301 k-points) on 16 vCPUs, summing to 29 min.", "BoltzTraP2, band interpolation and Boltzmann transport, 4 runs (16 atoms, 22 bands): from 5 s (60 irreducible k-points) to 11 s (903 irreducible k-points) on 4 vCPUs (AMD EPYC), summing to 29 s.", "Together these used 7.8 vCPU-hours."]}}